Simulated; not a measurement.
{"formula": "C4H9N7", "space_group": "P2_1/m", "property": "Bader charges", "method": {"name": "r²SCAN+rVV10, with Bader's analysis of the density", "program": "our DFT code", "known_error": "In our tests on over 100 crystals, our DFT code's and VASP's mean charges of an element differed by 0.01 e in the median, and by about 0.3 e at most, in perchlorates, where our DFT code's match a calculation with all the electrons."}, "notes": ["Sites are numbered by element in the order of the structure's list, and are given only where an element's atoms differ by 0.05 e or more.", "A Bader charge is not an oxidation state: in a salt it's usually smaller, and in an alloy it also counts how the atoms share the space.", "Our own script averages the atoms' charges, and gives any maximum of the density on a bond between two like atoms of a non-metal or metalloid to those atoms.", "The remaining notes are on the crystal's structure and ground state.", "In a crystal of molecules, the gap in r²SCAN+rVV10 was typically 35 to 45% narrower than by G₀W₀ in our tests."], "structure": {"cell": {"a": 6.924, "b": 6.603, "c": 7.637, "beta": 96.13}, "sites": [["C", "2e", 0.0812, 0.25, 0.3316], ["C", "2e", 0.2179, 0.25, 0.198], ["C", "4f", 0.1098, 0.6376, 0.7041], ["H", "2e", 0.0095, 0.25, -0.0159], ["H", "2e", 0.1497, 0.25, 0.4658], ["H", "2e", 0.2492, 0.25, 0.9354], ["H", "2e", 0.4533, 0.25, 0.3816], ["H", "2e", 0.5022, 0.25, 0.1583], ["H", "4f", 0.1358, 0.56, 0.8291], ["H", "4f", 0.1598, 0.5618, 0.592], ["N", "2e", 0.1544, 0.25, 0.0287], ["N", "2e", 0.4056, 0.25, 0.2502], ["N", "2e", 0.4565, 0.25, 0.7772], ["N", "2e", 0.5453, 0.25, 0.6329], ["N", "2e", 0.5903, 0.25, 0.9131], ["N", "2e", 0.7343, 0.25, 0.6796], ["N", "2e", 0.7614, 0.25, 0.8526]], "relaxed_in": "r²SCAN+rVV10", "starting_structure": "a measured one from the Crystallography Open Database"}, "values": {"mean_charges_e": {"C": 0.29, "H": 0.26, "N": -0.5}, "charges_of_unlike_sites_e": {"C1": -0.04, "C2": 1.3, "C3": -0.06, "H1": 0.51, "H2": 0.07, "H3": 0.49, "H4": 0.51, "H5": 0.5, "H6": 0.06, "H7": 0.08, "N1": -1.36, "N2": -1.34, "N3": -0.17, "N4": -0.17, "N5": -0.18, "N6": -0.13, "N7": -0.18}, "mean_basin_volumes_Å3": {"C": 8.8, "H": 4.4, "N": 14.0}}, "ground_state": {"method": "r²SCAN+rVV10", "program": "our DFT code", "energy_above_hull_meV_per_atom": 237, "magnetic_order": "none"}, "notes_on_the_results": {"notes": ["The remaining notes are on the crystal's structure and ground state.", "Its volume ends 8% smaller than in the measured structure from which it began. The calculation leaves out thermal and zero-point expansion."]}, "run_times": {"this_property": ["Our DFT code, r²SCAN+rVV10 single point with Bader charges (40 atoms, 120 k-points): 20 s on 16 vCPUs (AMD EPYC)."]}}